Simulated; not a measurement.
{"formula": "Na2CuAuF8", "space_group": "P-1", "property": "spin–orbit splittings at the band edges", "method": {"name": "r²SCAN with spin–orbit coupling", "program": "dft", "known_error": "In our tests on 11 semiconductors with no atom heavier than tellurium, r²SCAN's split-off energies were typically 5% under the measured ones (in Carrier and Wei, arXiv:cond-mat/0403409), while its gaps are usually too narrow, and its spin splittings have had only one test against measurement (Sakano et al., arXiv:1205.3005)."}, "notes": ["The bands, and so the gap, were made self-consistent with spin–orbit coupling, with no atom moved.", "The crystal has an inversion, which with time reversal keeps every level twofold, so no band's spins are split.", "Coordinates of k are in the reciprocal axes of the conventional cell.", "The remaining notes are on the crystal's structure and ground state.", "r²SCAN puts Cu's and Ag's filled d levels too high, so such a compound's gap is typically 1 to 2 eV too narrow, and can close.", "With spin–orbit coupling a gap in r²SCAN is usually too narrow, so it needn't be nearer the real one than the gap without."], "values": {"r²SCAN_gap_without_the_coupling_eV": 1.5, "r²SCAN_gap_with_the_coupling_eV": 1.34, "valence_top_at": "zone-boundary point k = (0.5, 0, 0)", "conduction_bottom_at": "near k = (0.37, 0.4, 0.6)", "valence_spin_splitting_meV": 0, "valence_spin_splitting_coefficient_α_eV_Å": 0, "conduction_spin_splitting_meV": 0, "conduction_spin_splitting_coefficient_α_eV_Å": 0}, "structure": {"cell": {"a": 4.635, "b": 4.932, "c": 7.355, "alpha": 82.26, "beta": 85.93, "gamma": 84.13}, "sites": [["Na", "2i", 0.4784, 0.5182, 0.2359], ["Cu", "1a", 0, 0, 0], ["Au", "1b", 0, 0, 0.5], ["F", "2i", 0.1267, 0.2402, 0.8216], ["F", "2i", 0.1742, 0.1759, 0.2737], ["F", "2i", 0.3145, 0.7733, 0.972], ["F", "2i", 0.3067, 0.7045, 0.5011]], "relaxed_in": "r²SCAN", "starting_structure": "a calculated one from the Alexandria database"}, "ground_state": {"method": "r²SCAN", "program": "dft", "energy_above_hull_meV_per_atom": 35, "magnetic_order": "none"}, "notes_on_the_results": {"notes": ["Without the coupling, the valence edge at the zone-boundary point k = (0.5, 0, 0) has three levels within 350 meV. With it, the second pair of levels there lies 278 meV lower than the first, and the third 541 meV lower. The closest fit to one threefold level has a split-off energy of 322 meV. That doesn't count as a value, since levels so far apart may be unrelated, and fit by chance.", "Without the coupling, the conduction edge isn't a threefold level that lies clear of the other bands, so it gets no split-off energy."]}, "run_times": {"this_property": ["r²SCAN+SOC single point with band energies (12 atoms, 60 k-points, with a search for the band edges over many further k-points): 14 s on 16 vCPUs (Intel Xeon)."]}}